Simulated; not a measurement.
{"formula": "BaSc2S4", "space_group": "Pnma", "property": "orbital make-up of the electronic states", "method": {"name": "r²SCAN, with Löwdin's projections of the states", "program": "our DFT code", "known_error": "In our tests on 61 crystals, our DFT code and VASP agreed within 0.05 eV on a centre and 1 point on a share nine times in ten, but another choice of orbitals often changes a share by 10 to 60% of itself, and typically moves a centre by 0.1 eV, or by 0.3 for an early metal's d and 0.7 for a metal's p."}, "notes": ["Our DFT code projects the states on free atoms' orbitals, made orthogonal by Löwdin's method, and our own script averages over energy, so counts and shares are approximate.", "A shell's centre is the mean energy of the middle 80% of its filled states, over all its element's atoms, and its marks are the means around their 10% and 90% points. Its count includes its share of the bonds, so a formally empty shell has one too.", "Energies are from the valence-band top, and states are counted down to −17 eV. A shell may have gaps between its marks, so its centre is a mean and needn't be a level. Weight in a distant band can pull a mark far out, and the centre too.", "The shares of the highest filled and the lowest empty state are means over any states that are degenerate with them. Those within 0.3 eV can differ, since a flatter band nearby can outweigh that state.", "The rest of the states lies in shells that aren't named, such as most elements' outer s, or in no orbital, as between the atoms. Most metals' empty p shells aren't projected on, so their neighbours' counts and shares take in part of that weight.", "The empty d shell of Ba is projected on for the shares, and not for the counts.", "The d shells of Ba and Sc are wide enough to take in part of the neighbours' states, so their weight in the filled states can be too high.", "These states are calculated without spin–orbit coupling, which would split Ba 5p.", "The remaining notes are on the crystal's structure and ground state.", "The gap in r²SCAN is typically 20 to 30% too narrow, by our tests."], "values": {"filled_shells": {"Ba 5p": {"electrons_per_atom": 6.0, "centre_eV": -12.03, "lower_mark_eV": -13.0, "upper_mark_eV": -10.9}, "Sc 3d": {"electrons_per_atom": 1.6, "centre_eV": null, "lower_mark_eV": null, "upper_mark_eV": -1.1}, "S 3p": {"electrons_per_atom": 5.0, "centre_eV": -1.99, "lower_mark_eV": -3.4, "upper_mark_eV": -0.8}}, "shares_within_0.3_eV_of_the_valence_band_top_percent": {"S 3p": 93, "Sc 3d": 4, "Ba 5d": 1, "the rest": 2}, "shares_within_0.3_eV_of_the_conduction_band_bottom_percent": {"Sc 3d": 63, "Ba 5d": 26, "S 3p": 4, "the rest": 8}, "shares_of_the_highest_filled_state_percent": {"S 3p": 95, "Sc 3d": 3, "the rest": 2}, "shares_of_the_lowest_empty_state_percent": {"Sc 3d": 60, "Ba 5d": 29, "S 3p": 2, "the rest": 9}}, "structure": {"cell": {"a": 11.963, "b": 3.841, "c": 13.92}, "sites": [["Ba", "4c", 0.2404, 0.25, 0.1651], ["Sc", "4c", 0.0626, 0.25, 0.3929], ["Sc", "4c", 0.0776, 0.25, 0.9002], ["S", "4c", 0.0794, 0.25, 0.5746], ["S", "4c", 0.295, 0.25, 0.8503], ["S", "4c", 0.3824, 0.25, 0.5221], ["S", "4c", 0.475, 0.25, 0.2836]], "relaxed_in": "r²SCAN", "starting_structure": "a calculated one from the Alexandria database"}, "ground_state": {"method": "r²SCAN", "program": "our DFT code", "energy_above_hull_meV_per_atom": 0, "magnetic_order": "none"}, "notes_on_the_results": {"notes": ["Part of Sc 3d lies far down, among the s bands, which pull its lower mark down to −8.9 eV, and can pull its centre too, which comes out at −2.57 eV, so neither is given as a value.", "The highest energy at which Ba 5p holds most of the states is −11.99 eV, with no empty range between that and the next filled states."]}, "run_times": {"this_property": ["Our DFT code, r²SCAN single point with density of states, 2 runs (28 atoms, 63 k-points, 300-point k-mesh for the density of states): 74 to 75 s each on 16 vCPUs (AMD EPYC).", "Of these, the runs added for the analysis of the shells (methods run: r²SCAN) used 20 vCPU-minutes.", "Of these, the runs added for the analysis of the band edges (methods run: r²SCAN) used 20 vCPU-minutes.", "A calculation may also rest on runs that weren't added for it."]}}